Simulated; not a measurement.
{"formula": "Sr2SnS4", "space_group": "P2_1/m", "property": "band gap under pressure", "method": {"name": "r²SCAN+rVV10, from cells of slightly less and more volume with the shape and atoms relaxed, at 0 K", "program": "dft", "known_error": "In our tests of r²SCAN on nine mostly stiff crystals without moments, the gap's dE/d ln V was on average 1.0 eV from the measured one and its dE/dP 7 meV per GPa, though a soft crystal's error per GPa can be many times that."}, "notes": ["The slopes leave out spin–orbit coupling, which can change them.", "The remaining notes are on the crystal's structure and ground state.", "The gap in r²SCAN+rVV10 is typically 20 to 30% too narrow, by our tests."], "caution": "Some of these results are doubtful; see the notes after them.", "values": {"gap_slope_with_pressure_meV_per_GPa": null, "gap_slope_with_log_volume_eV": null, "least_direct_gap_slope_with_log_volume_eV": null, "hydrostatic_bulk_modulus_GPa": 35.2}, "structure": {"cell": {"a": 6.954, "b": 6.863, "c": 8.199, "beta": 107.72}, "sites": [["Sr", "2e", 0.2196, 0.25, 0.057], ["Sr", "2e", 0.2487, 0.25, 0.56], ["Sn", "2e", 0.7584, 0.25, 0.1932], ["S", "2e", 0.5654, 0.25, 0.3858], ["S", "2e", 0.5648, 0.25, 0.9003], ["S", "4f", 0.0013, 0.0097, 0.7444]], "relaxed_in": "r²SCAN+rVV10", "starting_structure": "a calculated one from the Alexandria database"}, "ground_state": {"method": "r²SCAN+rVV10", "program": "dft", "energy_above_hull_meV_per_atom": 54, "band_gap_eV": 2.56, "band_gap_with_spin_orbit_eV": 2.55, "magnetic_order": "none"}, "notes_on_the_results": {"notes": ["With 2% less and more volume (steps of 0.02 in ln V), and the shape and atoms relaxed, the pressure changes by +0.74 and −0.67 GPa, which is a bulk modulus of 35.2 GPa. Each 1% of volume changes a by 0.28%, b by 0.46% and c by 0.26%, and the angles too.", "The r²SCAN+rVV10 gap changes by −13 meV when squeezed and by +4 meV when stretched. Those make no single slope. The squeezed side alone gives a dE/d ln V of 0.65 eV and the stretched side 0.19, and neither counts as a result.", "The least direct gap changes by −13 meV when squeezed and by +4 meV when stretched. Those make no single slope. The squeezed side alone gives a dE/d ln V of 0.65 eV and the stretched side 0.19, and neither counts as a result.", "Its elastic constants didn't settle whether the structure is mechanically stable, and these results are for it with its symmetry kept.", "The remaining notes are on the crystal's structure and ground state.", "Another structure of this formula, a measured one (COD 1536641) in space group Ama2, lies 34 meV per atom below the crystal."]}, "run_times": {"this_property": ["r²SCAN+rVV10 relaxation in a fixed cell, 9 runs (14 atoms, 120 k-points): from 8 s (3 steps) to 28 s (5 steps) on 16 vCPUs, summing to 2.0 min.", "r²SCAN+rVV10 single point with band energies, 3 runs (14 atoms, 24 k-points, bands at 49 k-points): 5 to 14 s each on 16 vCPUs, summing to 24 s.", "Together these used 38 vCPU-minutes."]}}